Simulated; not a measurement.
{"material": "ZrNi₂Ga on 6H-SiC(0001)", "family": "contacts to silicon carbide", "design": {"semiconductor": "6H-SiC", "face": "(0001)", "contact": "ZrNi2Ga"}, "name": "ZrNi₂Ga on 6H-SiC(0001)", "semiconductor": "6H-SiC", "semiconductor_face": "(0001)", "contact": "ZrNi2Ga", "contact_structure": "relaxed from COD 1522464", "contact_space_group": "Fm-3m", "spin": "none, so any magnetic order is left out", "terminating_element": null, "segregated_element": null, "method": "Periodic cells of alternating semiconductor and contact, each with two interfaces and its own orientation of the contact, which takes the strain. The learned potential PET-MAD chose each cell's endings and arrangement. Our DFT code then relaxed all but the semiconductor's middle in r²SCAN (PAW, 480 eV). A barrier joins r²SCAN's Fermi level to the bulk's HSE06 band edges through the electrostatic potential in that middle, with spin–orbit coupling in the valence edge. It is the named face's, and the interface energy is the mean of that face's and the opposite one's. The interface energy is against the bulk semiconductor and the strained contact, whose strain energy is the learned potential's, at the chemical potentials given, which are in the middle of any range that is left free, and against the pure element for any added atoms. That with no reservoir has each cell at the potentials that favour it least, of those that the two crystals allow. A relaxation has settled once its forces are under 0.12 eV/Å and the next step promises under 0.03 eV, or once they are under 0.35 eV/Å and two steps have gained under 0.03 eV.", "check_against_measurements": {"summary": "This method failed its comparison with measurements on such contacts. Against 8 published barriers of cleanly laid or reacted contacts on bare 6H-SiC, it was 0.39 eV off (root mean square), and 0.18 eV too high on average. Seven more, on oxygen-covered 3C-SiC, were 0.71 eV too low. Over all 15, the difference between two contacts was 0.51 eV off, which is worse than the 0.41 eV of predicting none, and had the right sign in only 12 of 23 pairs that differ by 0.2 eV or more. Most compounds, and interface energies, are unchecked. The calculated gaps are 0.11 to 0.14 eV under the measured ones in Hara's thesis (Kyoto University). So these values are this method's, and aren't known to be a real contact's.", "properties": {}}, "notes": ["with one cell, the barrier is that of the arrangement found, and another search could give a different one", "on this polar face the barrier is rough, as the potential's slope in the semiconductor's middle is followed in a straight line to the face", "every interface is clean and at 0 K; the search lets the outer 3 to 4 Å of each crystal mix, which for a reactive metal can take up most or all of the contact, as that may be only 11 Å thick", "the search is short and can miss the lowest arrangement, and the barriers have no image lowering or band bending", "the k-mesh is shifted to leave out the zone's centre, so states at a band's very edge aren't sampled; a negative barrier means that the Fermi level lies in the band, and its size is rough", "VASP supplied the band edges' small steps from the k-mesh to the true extrema, and the spin–orbit shift", "the search could add or remove outer atoms, so the element that meets the contact needn't be the one that usually ends this face"], "electron_barrier_eV": 0.76, "hole_barrier_eV": 2.15, "hse06_band_gap_eV": 2.91, "interface_energy_J_per_m2": 1.43, "interface_energy_with_no_reservoir_J_per_m2": 2.03, "values_are": "means over the cells", "cells_without_a_result": 0, "barrier_standard_error_eV": 0.27, "barrier_standard_error_is": "from the 0.27 eV by which such a contact's cells usually scatter", "chemical_potentials_against_the_elements_eV": {"Si": -0.36, "C": -0.36, "Zr": -0.72, "Ni": -0.36, "Ga": -0.72}, "cells": [{"contact_face": "(111)", "contact_strains_percent": [-5.1, -5.1], "area_angstrom2": 57.4, "formula": "C57Ga12Ni27Si63Zr12", "electron_barrier_eV": 0.76, "hole_barrier_eV": 2.15, "interface_energy_J_per_m2": 1.43, "rough_electron_barrier_at_the_opposite_face_eV": 1.46, "k_mesh": [4, 4, 1], "largest_force_eV_per_angstrom": 0.11, "relaxation_settled": true, "thickest_mixed_layer_angstrom": 0.4, "contact_atoms": 51, "contact_atoms_over_3.6_angstrom_from_the_semiconductors": 31, "structure_from_the_learned_potential": {"lattice_angstrom": [[-1.538, 7.993, 0.0], [-6.153, -5.329, 0.0], [2.312, 3.106, 34.531]], "species": ["Ga", "Ga", "Ga", "Ga", "Ni", "Ni", "Ni", "Ni", "Zr", "Zr", "Zr", "Zr", "Ni", "Ni", "Ni", "Ni", "Si", "Si", "Si", "Si", "Si", "Si", "Si", "C", "C", "C", "C", "C", "C", "C", "Si", "Si", "Si", "Si", "Si", "Si", "Si", "C", "C", "C", "C", "C", "C", "C", "Si", "Si", "Si", "Si", "Si", "Si", "Si", "C", "C", "C", "C", "C", "C", "C", "Si", "Si", "Si", "Si", "Si", "Si", "Si", "C", "C", "C", "C", "C", "C", "C", "Si", "Si", "Si", "Si", "Si", "Si", "Si", "C", "C", "C", "C", "C", "C", "C", "Si", "Si", "Si", "Si", "Si", "Si", "Si", "C", "C", "C", "C", "C", "C", "C", "Si", "Si", "Si", "Si", "Si", "Si", "Si", "C", "C", "C", "C", "C", "C", "C", "Si", "Si", "Si", "Si", "Si", "Si", "Si", "C", "C", "C", "C", "C", "C", "C", "Si", "Si", "Si", "Si", "Si", "Si", "Si", "Ni", "Ni", "Ni", "Ni", "C", "Ni", "Ni", "Ni", "Ga", "Ga", "Ga", "Ga", "Zr", "Zr", "Zr", "Zr", "Ni", "Ni", "Ni", "Ni", "Ga", "Ga", "Ga", "Ga", "Ni", "Ni", "Ni", "Ni", "Zr", "Zr", "Zr", "Zr", "Ni", "Ni", "Ni", "Ni"], "cartesian_positions_angstrom": [[-3.077, 0.004, -14.302], [-6.142, -2.684, -14.036], [-6.918, 1.356, -14.035], [-3.87, 3.989, -14.045], [-1.543, 4.443, -13.602], [-0.878, 0.42, -13.285], [-3.814, -2.118, -13.278], [-4.547, 1.697, -13.283], [-6.153, 3.551, -11.957], [-5.733, -0.513, -11.929], [-2.195, 2.548, -11.937], [-2.852, 5.954, -11.937], [-3.081, -0.002, -11.856], [-3.854, -2.192, -10.774], [-0.794, 0.426, -10.776], [-4.589, 1.765, -10.775], [-6.664, 1.635, -9.892], [-4.241, 4.073, -9.891], [-6.021, -3.043, -9.892], [-1.546, 4.44, -9.784], [-4.447, -0.389, -9.61], [-2.729, 1.382, -9.61], [-2.057, -0.992, -9.61], [-6.125, -3.463, -7.949], [-6.248, 1.756, -7.949], [-4.552, 4.37, -7.948], [-1.54, 4.44, -7.868], [-4.623, -0.808, -7.78], [-3.003, 1.744, -7.78], [-1.606, -0.936, -7.78], [-4.628, 2.615, -7.313], [-4.568, -2.651, -7.312], [-0.038, 0.033, -7.311], [-6.191, 0.021, -7.218], [-1.502, 2.684, -7.217], [-3.079, 5.286, -7.217], [-3.078, 0.0, -7.115], [-4.597, -2.666, -5.388], [-6.168, 0.008, -5.335], [-3.078, -0.0, -5.27], [-4.626, 2.647, -5.387], [-0.011, 0.017, -5.387], [-1.525, 2.673, -5.334], [-3.078, 5.312, -5.333], [-6.141, -3.549, -4.731], [-1.539, 4.441, -4.704], [-4.623, -0.894, -4.714], [-6.164, 1.786, -4.731], [-1.532, -0.892, -4.714], [-3.078, 1.785, -4.714], [-4.619, 4.427, -4.731], [-6.153, -3.553, -2.831], [-1.538, 4.441, -2.831], [-4.615, -0.888, -2.831], [-6.153, 1.776, -2.831], [-1.538, -0.888, -2.831], [-3.077, 1.776, -2.831], [-4.615, 4.441, -2.831], [-1.538, 0.888, -2.204], [-3.077, 3.553, -2.204], [-6.153, -1.776, -2.204], [-1.538, 6.217, -2.204], [-3.077, -1.776, -2.204], [-4.615, 0.888, -2.204], [-6.153, 3.553, -2.204], [-1.538, 0.888, -0.317], [-3.077, 3.553, -0.317], [-6.153, -1.776, -0.317], [-1.538, 6.217, -0.317], [-3.077, -1.776, -0.317], [-4.615, 0.888, -0.317], [-6.153, 3.553, -0.317], [-4.615, -2.664, 0.314], [-6.153, 0.0, 0.314], [-3.077, 0.0, 0.314], [-4.615, 2.664, 0.314], [0.0, 0.0, 0.314], [-1.538, 2.664, 0.314], [-3.077, 5.329, 0.314], [-4.615, -2.664, 2.206], [-6.153, 0.0, 2.206], [-3.077, 0.0, 2.206], [-4.615, 2.664, 2.206], [0.0, 0.0, 2.206], [-1.538, 2.664, 2.206], [-3.077, 5.329, 2.206], [-1.538, 0.888, 2.831], [-3.077, 3.553, 2.831], [-6.153, -1.776, 2.831], [-1.538, 6.217, 2.831], [-3.077, -1.776, 2.831], [-4.615, 0.888, 2.831], [-6.153, 3.553, 2.831], [-1.538, 0.889, 4.727], [-3.078, 3.551, 4.72], [-6.151, -1.778, 4.726], [-1.542, 6.217, 4.726], [-3.074, -1.775, 4.72], [-4.614, 0.892, 4.726], [-6.155, 3.556, 4.72], [-6.154, -3.556, 5.354], [-1.541, 4.435, 5.341], [-4.609, -0.887, 5.341], [-6.158, 1.782, 5.341], [-1.541, -0.886, 5.354], [-3.073, 1.779, 5.354], [-4.615, 4.442, 5.338], [-4.615, 4.442, 7.221], [-1.54, 4.432, 7.233], [-6.162, 1.784, 7.232], [-4.606, -0.884, 7.232], [-3.069, 1.787, 7.259], [-6.149, -3.562, 7.259], [-1.55, -0.885, 7.259], [-6.153, 0.001, 7.81], [-4.62, 2.676, 7.856], [-3.084, 5.321, 7.858], [-4.604, -2.665, 7.857], [-1.52, 2.663, 7.888], [-3.084, 0.018, 7.887], [-1.55, 7.981, 7.888], [-6.156, 0.001, 9.679], [-4.637, 2.698, 9.746], [-4.578, -2.663, 9.748], [-3.096, 5.297, 9.75], [-3.091, 0.034, 9.816], [-1.505, 2.658, 9.822], [-1.566, 7.969, 9.817], [-6.127, 1.757, 10.331], [-1.534, 4.477, 10.339], [-4.65, -0.901, 10.334], [-3.099, 1.879, 10.445], [-1.62, -0.956, 10.448], [-6.056, -3.584, 10.449], [-4.616, 4.441, 10.447], [-6.149, 0.012, 11.901], [-1.546, 7.327, 11.992], [-0.932, 3.01, 12.011], [-3.651, 0.344, 11.996], [-4.616, 4.435, 12.308], [-2.293, -1.56, 12.683], [-3.271, 2.773, 12.666], [-5.186, -3.867, 12.672], [-5.463, 2.074, 13.047], [-4.72, -1.62, 13.061], [-2.117, 4.887, 13.062], [-1.528, 0.908, 13.031], [-4.609, 4.442, 14.535], [-1.584, 7.138, 14.644], [-3.791, 0.486, 14.644], [-0.764, 3.052, 14.702], [-4.622, -1.76, 15.805], [-1.529, 0.897, 15.868], [-5.392, 2.215, 15.763], [-2.281, 4.876, 15.812], [-5.384, -3.976, 16.634], [-2.308, -1.343, 16.541], [-6.157, -0.021, 16.587], [-3.054, 2.68, 16.628], [-1.531, 7.105, 17.194], [-4.613, 4.438, 17.152], [-0.762, 3.11, 17.391], [-3.846, 0.449, 17.188], [-2.378, 4.956, 18.536], [-5.374, 2.222, 18.434], [-1.575, 0.79, 18.558], [-4.507, -1.759, 18.533], [-5.378, -4.008, 19.831], [-2.305, -1.336, 20.005], [-6.146, 0.005, 19.832], [-3.082, 2.661, 19.85]]}, "structure_relaxed_in_r2scan": {"lattice_angstrom": [[-1.538, 7.993, 0.0], [-6.153, -5.329, 0.0], [2.323, 3.126, 34.477]], "species": ["Ga", "Ga", "Ga", "Ga", "Ni", "Ni", "Ni", "Ni", "Zr", "Zr", "Zr", "Zr", "Ni", "Ni", "Ni", "Ni", "Si", "Si", "Si", "Si", "Si", "Si", "Si", "C", "C", "C", "C", "C", "C", "C", "Si", "Si", "Si", "Si", "Si", "Si", "Si", "C", "C", "C", "C", "C", "C", "C", "Si", "Si", "Si", "Si", "Si", "Si", "Si", "C", "C", "C", "C", "C", "C", "C", "Si", "Si", "Si", "Si", "Si", "Si", "Si", "C", "C", "C", "C", "C", "C", "C", "Si", "Si", "Si", "Si", "Si", "Si", "Si", "C", "C", "C", "C", "C", "C", "C", "Si", "Si", "Si", "Si", "Si", "Si", "Si", "C", "C", "C", "C", "C", "C", "C", "Si", "Si", "Si", "Si", "Si", "Si", "Si", "C", "C", "C", "C", "C", "C", "C", "Si", "Si", "Si", "Si", "Si", "Si", "Si", "C", "C", "C", "C", "C", "C", "C", "Si", "Si", "Si", "Si", "Si", "Si", "Si", "Ni", "Ni", "Ni", "Ni", "C", "Ni", "Ni", "Ni", "Ga", "Ga", "Ga", "Ga", "Zr", "Zr", "Zr", "Zr", "Ni", "Ni", "Ni", "Ni", "Ga", "Ga", "Ga", "Ga", "Ni", "Ni", "Ni", "Ni", "Zr", "Zr", "Zr", "Zr", "Ni", "Ni", "Ni", "Ni"], "cartesian_positions_angstrom": [[-3.083, 0.005, -14.316], [-6.14, -2.686, -14.068], [-6.919, 1.354, -14.025], [-3.868, 3.98, -14.063], [-1.535, 4.44, -13.546], [-0.863, 0.422, -13.278], [-3.82, -2.132, -13.276], [-4.558, 1.706, -13.281], [-6.156, 3.56, -11.941], [-5.692, -0.5, -11.937], [-2.194, 2.522, -11.936], [-2.879, 5.968, -11.933], [-3.073, 0.012, -11.889], [-3.84, -2.18, -10.772], [-0.809, 0.435, -10.778], [-4.578, 1.764, -10.78], [-6.647, 1.636, -9.881], [-4.254, 4.076, -9.877], [-6.022, -3.057, -9.878], [-1.532, 4.45, -9.807], [-4.421, -0.393, -9.601], [-2.752, 1.354, -9.6], [-2.067, -0.961, -9.602], [-6.127, -3.465, -7.95], [-6.242, 1.755, -7.951], [-4.552, 4.374, -7.951], [-1.538, 4.441, -7.883], [-4.625, -0.81, -7.779], [-3.004, 1.748, -7.779], [-1.599, -0.934, -7.781], [-4.623, 2.619, -7.312], [-4.572, -2.649, -7.313], [-0.034, 0.03, -7.313], [-6.193, 0.018, -7.222], [-1.502, 2.691, -7.223], [-3.071, 5.286, -7.224], [-3.076, 0.001, -7.116], [-4.595, -2.666, -5.381], [-6.169, 0.007, -5.331], [-3.077, 0.001, -5.269], [-4.627, 2.647, -5.381], [-0.01, 0.018, -5.381], [-1.524, 2.675, -5.332], [-3.075, 5.312, -5.332], [-6.141, -3.548, -4.735], [-1.539, 4.441, -4.708], [-4.622, -0.892, -4.718], [-6.165, 1.784, -4.734], [-1.532, -0.892, -4.718], [-3.077, 1.785, -4.718], [-4.616, 4.428, -4.734], [-6.153, -3.553, -2.831], [-1.538, 4.441, -2.831], [-4.615, -0.888, -2.831], [-6.153, 1.776, -2.831], [-1.538, -0.888, -2.831], [-3.077, 1.776, -2.831], [-4.615, 4.441, -2.831], [-1.538, 0.888, -2.204], [-3.077, 3.553, -2.204], [-6.153, -1.776, -2.204], [-1.538, 6.217, -2.204], [-3.077, -1.776, -2.204], [-4.615, 0.888, -2.204], [-6.153, 3.553, -2.204], [-1.538, 0.888, -0.317], [-3.077, 3.553, -0.317], [-6.153, -1.776, -0.317], [-1.538, 6.217, -0.317], [-3.077, -1.776, -0.317], [-4.615, 0.888, -0.317], [-6.153, 3.553, -0.317], [-4.615, -2.664, 0.314], [-6.153, 0.0, 0.314], [-3.077, 0.0, 0.314], [-4.615, 2.664, 0.314], [0.0, 0.0, 0.314], [-1.538, 2.664, 0.314], [-3.077, 5.329, 0.314], [-4.615, -2.664, 2.206], [-6.153, 0.0, 2.206], [-3.077, 0.0, 2.206], [-4.615, 2.664, 2.206], [0.0, 0.0, 2.206], [-1.538, 2.664, 2.206], [-3.077, 5.329, 2.206], [-1.538, 0.888, 2.831], [-3.077, 3.553, 2.831], [-6.153, -1.776, 2.831], [-1.538, 6.217, 2.831], [-3.077, -1.776, 2.831], [-4.615, 0.888, 2.831], [-6.153, 3.553, 2.831], [-1.538, 0.888, 4.727], [-3.077, 3.55, 4.718], [-6.152, -1.779, 4.725], [-1.543, 6.215, 4.725], [-3.076, -1.775, 4.717], [-4.614, 0.891, 4.725], [-6.156, 3.553, 4.718], [-6.153, -3.557, 5.354], [-1.54, 4.434, 5.344], [-4.61, -0.886, 5.343], [-6.159, 1.779, 5.342], [-1.543, -0.888, 5.354], [-3.074, 1.778, 5.354], [-4.616, 4.441, 5.335], [-4.616, 4.44, 7.213], [-1.539, 4.43, 7.234], [-6.163, 1.779, 7.23], [-4.608, -0.884, 7.232], [-3.071, 1.786, 7.254], [-6.147, -3.563, 7.254], [-1.552, -0.891, 7.255], [-6.155, -0.001, 7.82], [-4.622, 2.675, 7.858], [-3.085, 5.315, 7.864], [-4.601, -2.666, 7.863], [-1.519, 2.658, 7.894], [-3.084, 0.018, 7.891], [-1.553, 7.978, 7.89], [-6.155, -0.003, 9.692], [-4.64, 2.69, 9.737], [-4.577, -2.661, 9.745], [-3.092, 5.289, 9.749], [-3.08, 0.028, 9.808], [-1.511, 2.648, 9.813], [-1.566, 7.975, 9.805], [-6.138, 1.765, 10.333], [-1.536, 4.457, 10.347], [-4.634, -0.899, 10.339], [-3.11, 1.871, 10.458], [-1.606, -0.962, 10.454], [-6.056, -3.577, 10.463], [-4.618, 4.432, 10.456], [-6.143, 0.015, 11.881], [-1.542, 7.301, 12.029], [-0.917, 3.027, 12.052], [-3.66, 0.337, 12.03], [-4.622, 4.4, 12.32], [-2.296, -1.559, 12.654], [-3.246, 2.768, 12.656], [-5.205, -3.875, 12.655], [-5.453, 2.074, 13.052], [-4.724, -1.616, 13.08], [-2.105, 4.9, 13.085], [-1.529, 0.905, 13.031], [-4.61, 4.449, 14.534], [-1.581, 7.158, 14.643], [-3.774, 0.488, 14.652], [-0.772, 3.041, 14.696], [-4.605, -1.744, 15.786], [-1.532, 0.892, 15.885], [-5.387, 2.228, 15.739], [-2.284, 4.889, 15.781], [-5.383, -3.975, 16.658], [-2.304, -1.34, 16.597], [-6.153, -0.018, 16.633], [-3.061, 2.674, 16.67], [-1.523, 7.098, 17.186], [-4.611, 4.438, 17.118], [-0.767, 3.112, 17.321], [-3.852, 0.442, 17.209], [-2.356, 4.946, 18.51], [-5.387, 2.246, 18.42], [-1.542, 0.828, 18.54], [-4.53, -1.778, 18.512], [-5.366, -3.998, 19.846], [-2.297, -1.326, 19.937], [-6.13, 0.027, 19.816], [-3.086, 2.678, 19.808]]}}], "notes_on_the_results": {"notes": ["the search could add or remove atoms at the chemical potentials given, as if from a reservoir, and the interface energy includes what that gained; had the two crystals been their only source, with pure elements left over, the same cells would give 2.03 J/m², or less if those elements reacted in turn"]}, "run_times": ["structure search with the learned potential PET-MAD (171 atoms): 751 s on 16 vCPUs (Intel Xeon).", "r²SCAN relaxation in our DFT code (171 atoms): 138 s on 16 vCPUs (Intel Xeon).", "r²SCAN single point in our DFT code (171 atoms): 747 s on 16 vCPUs (AMD EPYC)."]}